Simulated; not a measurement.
{"formula": "Zn3Fe4Mo6O24", "space_group": "P-1", "property": "magnetic ground state among collinear orders", "method": {"name": "r²SCAN+U (U = 2.5 eV on Fe and 2.7 eV on Mo)", "program": "dft", "known_error": "On oxides and halides with a U in our tests, it told rightly whether a magnet has a net moment or is an antiferromagnet in 158 of 184, missed measured ordered moments by 0.3 μB on average, and gave an order to 10 of 11 that really have none. Its competing phases and elements may have used any of our builds. Put on one zero, their energies agreed within 0.13 meV per atom in nine of ten, but about one magnetic run in fifty ended in another state."}, "notes": ["The moments are spins alone, and a site's is that within a sphere whose radius is about 0.4 of its atom's shortest bond. That holds only a third to three quarters of a 4d or 5d ion's spin.", "A label such as Fe1 counts that element's sites, in the structure's order.", "The gap in r²SCAN+U may be too narrow, but a U on Mo or W can also open a gap in a crystal that is really a metal."], "caution": "Some of these results are doubtful; see the notes after them.", "structure": {"cell": {"a": 7.084, "b": 8.053, "c": 9.981, "alpha": 102.99, "beta": 104.14, "gamma": 103.19}, "sites": [["Zn", "1a", 0, 0, 0], ["Zn", "2i", 0.2814, 0.7815, 0.2753], ["Fe", "2i", 0.0539, 0.7249, 0.5056], ["Fe", "2i", 0.3764, 0.4473, 0.1084], ["Mo", "2i", 0.1032, 0.5907, 0.8299], ["Mo", "2i", 0.2258, 0.1727, 0.7803], ["Mo", "2i", 0.4026, 0.2271, 0.3929], ["O", "2i", 0.0118, 0.2554, 0.6965], ["O", "2i", 0.0752, 0.5768, 0.6462], ["O", "2i", 0.1315, 0.8124, 0.9185], ["O", "2i", 0.1276, 0.5268, 0.1462], ["O", "2i", 0.1691, 0.9589, 0.6593], ["O", "2i", 0.206, 0.1933, 0.969], ["O", "2i", 0.2373, 0.2696, 0.4903], ["O", "2i", 0.2799, 0.0167, 0.2545], ["O", "2i", 0.3246, 0.5294, 0.9097], ["O", "2i", 0.3631, 0.769, 0.4814], ["O", "2i", 0.4438, 0.3859, 0.3011], ["O", "2i", 0.4953, 0.2751, 0.7959]], "relaxed_in": "r²SCAN+U (U = 2.5 eV on Fe and 2.7 eV on Mo)", "starting_structure": "a calculated one from the Materials Project"}, "values": {"magnetic_order": "ferrimagnetic", "kind_of_order_is_decided_in_this_method": false, "net_moment_μB_per_formula_unit": 14.0, "magnetisation_T": 0.32, "site_moments_μB": {"Fe1": 3.38, "Fe2": 3.44, "Mo1": 0.03, "Mo2": -0.38}, "list_of_orders": [{"order": "spins opposed in none of the Fe2–Fe2 pairs at 3.22 Å, all of the Fe2–Mo2 pairs at 3.30 Å, none of the Fe1–Fe1 pairs at 3.46 Å, all of the Fe1–Mo2 pairs at 3.75 Å and all of the Fe1–Fe2 pairs at 5.36 Å", "energy_meV_per_magnetic_atom": -27}, {"order": "spins opposed in none of the Fe2–Fe2 pairs at 3.22 Å, all of the Fe2–Mo2 pairs at 3.30 Å, all of the Fe1–Fe1 pairs at 3.46 Å, all of the Fe1–Mo2 pairs at 3.75 Å and none of the Fe1–Fe2 pairs at 5.36 Å", "energy_meV_per_magnetic_atom": -26}, {"order": "the ground state's order (spins opposed in none of the Fe2–Fe2 pairs at 3.22 Å, all of the Fe2–Mo2 pairs at 3.30 Å, none of the Fe1–Fe1 pairs at 3.46 Å, all of the Fe1–Mo2 pairs at 3.75 Å and none of the Fe1–Fe2 pairs at 5.36 Å)", "energy_meV_per_magnetic_atom": -26}, {"order": "parallel spins", "energy_meV_per_magnetic_atom": 0}]}, "ground_state": {"method": "r²SCAN+U", "program": "dft", "energy_above_hull_meV_per_atom": 87}, "notes_on_the_results": {"notes": ["A second start reached a lower form with another magnetic state, so the kind of order isn't decided.", "By their coarse meshes of k-points, the list's energies can be several meV off.", "Started from a learned potential's guess instead, DFT relaxes the crystal into another form, with space group P-1 and 13.06 Å³ per atom, which is 13 meV per atom lower, and which the energy above the hull doesn't count. That form is ferromagnetic, with moments of up to 3.41 μB within atomic spheres.", "The magnetic order is undecided, since the lowest states are too close to rank with confidence. One of them has opposed spins and no net moment, and the values are for another. Spins are parallel out to 3.23 Å, and opposed in all of the Fe2–Mo2 pairs at 3.27 Å and in all at 3.40 Å. The pairs that O bridges at over 140° are Fe–O–Mo at 3.73 Å (169°), all opposed.", "No state is clearly lower than this one, of those found from 57 collinear starts. The list's distances and energies, per magnetic atom, are from rougher runs with fewer k-points, on the structure relaxed from parallel spins. With the two compared states relaxed and with the full k-points, this state lies 27 meV per magnetic atom below parallel spins. The gap depends on the order: in r²SCAN+U and on the same k-points, another state, with opposed spins and no net moment, has a gap that is 0.05 eV wider. The list leaves out further states, from −26 up. The atoms that count as magnetic here are all of the Fe and 1/3 of the Mo.", "The electrons with a U may settle in several states, and this is the lowest that a search found in this cell."]}}